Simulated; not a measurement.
{"formula": "Cu2FeScO4", "space_group": "P-3m1", "property": "orbital make-up of the electronic states", "method": {"name": "r²SCAN+U (U = 2.5 eV on Fe), with Löwdin's projections of the states", "program": "our DFT code", "known_error": "In our tests on eleven compounds of Cr to Ni, VASP's U, which acts on other orbitals than our DFT code's, gave the d states 1 to 9 points more of the valence edge, in one made the lowest empty state another band's, and moved the d states' centre up by up to 0.4 eV and the anion's p down by up to 0.6 in the five where those were compared, while another choice of orbitals often changes a share by 10 to 60% of itself."}, "notes": ["Our DFT code projects the states on free atoms' orbitals, made orthogonal by Löwdin's method, and our own script averages over energy, so counts and shares are approximate.", "A shell's centre is the mean energy of the middle 80% of its filled states, over all its element's atoms, and its marks are the means around their 10% and 90% points. Its count includes its share of the bonds, so a formally empty shell has one too.", "What a shell has below the lowest energy that is counted, as in the 2s bands of N, O and F, is left out, so its count can be short.", "Energies are from the valence-band top, and states are counted down to −12 eV. A shell may have gaps between its marks, so its centre is a mean and needn't be a level. Weight in a distant band can pull a mark far out, and the centre too.", "The U lowers the filled states of the shell that it acts on and raises the empty ones, so these figures depend on its size.", "The shares of the highest filled and the lowest empty state are means over any states that are degenerate with them. Those within 0.3 eV can differ, since a flatter band nearby can outweigh that state.", "The rest of the states lies in shells that aren't named, such as most elements' outer s, or in no orbital, as between the atoms. Most metals' empty p shells aren't projected on, so their neighbours' counts and shares take in part of that weight.", "The d shell of Sc is wide enough to take in part of the neighbours' states, so its weight in the filled states can be too high.", "The remaining notes are on the crystal's structure and ground state.", "r²SCAN binds monovalent Cu in oxides too weakly against divalent Cu and the metal, by about 0.1 eV for each Cu atom in our test against measurement. So it makes Cu₂O unstable against CuO and Cu, though the real one is stable.", "In our tests on oxides, the gap in r²SCAN with a U missed measured ones by 0.5 eV on average, and was about as often too wide as too narrow.", "r²SCAN+U can choose the wrong magnetic order, or give one to a crystal that really has none."], "caution": "The crystal's structure or ground state is in some doubt; see the notes after the results.", "values": {"filled_shells": {"Cu 3d": {"electrons_per_atom": 9.6, "centre_eV": -1.42, "lower_mark_eV": -3.5, "upper_mark_eV": -0.6}, "Fe 3d": {"electrons_per_atom": 5.7, "centre_eV": -6.97, "lower_mark_eV": -8.2, "upper_mark_eV": -3.1}, "Sc 3d": {"electrons_per_atom": 1.2, "centre_eV": -4.55, "lower_mark_eV": -6.0, "upper_mark_eV": -1.6}, "O 2p": {"electrons_per_atom": 5.1, "centre_eV": -4.39, "lower_mark_eV": -6.4, "upper_mark_eV": -1.9}}, "shares_within_0.3_eV_of_the_valence_band_top_percent": {"Cu 3d": 70, "O 2p": 14, "Fe 3d": 2, "Sc 3d": 1, "the rest": 13}, "shares_within_0.3_eV_of_the_conduction_band_bottom_percent": {"Fe 3d": 90, "O 2p": 5, "Cu 3d": 1, "the rest": 3}, "shares_of_the_highest_filled_state_percent": {"Cu 3d": 68, "O 2p": 18, "Fe 3d": 1, "Sc 3d": 1, "the rest": 12}, "shares_of_the_lowest_empty_state_percent": {"Fe 3d": 94, "O 2p": 2, "Cu 3d": 1, "the rest": 3}}, "structure": {"cell": {"a": 3.137, "c": 11.36}, "sites": [["Cu", "2d", "1/3", "2/3", 0.2467], ["Fe", "1a", 0, 0, 0], ["Sc", "1b", 0, 0, 0.5], ["O", "2d", "1/3", "2/3", 0.0865], ["O", "2d", "1/3", "2/3", 0.4075]], "relaxed_in": "r²SCAN+U (U = 2.5 eV on Fe)", "starting_structure": "a calculated one from the Open Quantum Materials Database"}, "ground_state": {"method": "r²SCAN+U", "program": "our DFT code", "energy_above_hull_meV_per_atom": 26, "magnetic_order": "antiferromagnetic"}, "notes_on_the_results": {"notes": ["The remaining notes are on the crystal's structure and ground state.", "In its magnetic order, a distortion shifts atoms by up to 0.01 Å, which is averaged out in the structure that is given."]}, "run_times": {"this_property": ["Our DFT code, r²SCAN+U single point with density of states (32 atoms, 80 k-points, 810-point k-mesh for the density of states, spin-polarised): 2.5 min on 16 vCPUs (AMD EPYC)."]}}